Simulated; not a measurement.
{"title": "COF₂ breaking the Si–O back bond of (*O)₂SiF₂, on amorphous SiO₂ with 4.1 F per nm² (after 1 HF), at site 1", "sort": "cleavage of a back bond", "process": "chemical etching, by neutral molecules or atoms in a vacuum, with no ions, light or solvent", "equation": "(*O)₂SiF₂ + COF₂(g) → (*O)SiF₃ + *OCOF", "notation": "A star marks an atom that is bound to the rest of the solid, a dot a dangling bond, and (g) one molecule or atom in the gas.", "surface": "amorphous SiO₂ with 4.1 F per nm². The surface had already been through (*O)₃SiF + HF(g) → (*O)₂SiF₂ + *OH. Each earlier step gave the lowest such product that a search found, whatever its barrier. The values are those of this slab's site 1 alone, and a glass's other sites can differ widely, even with the same formula.", "molecules": ["COF₂, carbonyl fluoride"], "series": [{"series": "A molecule breaks one of a surface atom's bonds (the proton's relay: none; the surface: amorphous SiO₂ with 4.1 F per nm²; the site: 1; the bond: to *O (a back bond); the atom's end groups: F₂; the atom's bonds to the solid: 2; the earlier steps: 1 × HF)", "what_changes": "the etchant", "here": "COF₂"}, {"series": "A molecule breaks one of a surface atom's bonds (the etchant: COF₂; the proton's relay: none; the atom's end groups: F₂; the atom's bonds to the solid: 2; the earlier steps: 1 × HF; the kind of bond: one to the solid)", "what_changes": "the surface and its site", "here": "amorphous SiO₂ with 4.1 F per nm²; site 1; (*O)₂SiF₂; bond to *O (a back bond)"}, {"series": "A molecule breaks one of a surface atom's bonds (the etchant: COF₂; the proton's relay: none; the surface: amorphous SiO₂ with 4.1 F per nm²; the site: 1; the atom's end groups at first: F; the kind of bond: one to the solid; the earlier steps' gas: HF)", "what_changes": "the number of earlier steps on that atom", "here": "1, (*O)₂SiF₂, bond to *O (a back bond)"}], "method": {"slab": "The slab was cut from a glass that the learned potential PET-MAD-S 1.6 quenched from the melt, and that r²SCAN+rVV10 relaxed to zero stress. Its lower part is held, and the cut bonds there are capped with H or OH. That potential chose which silanols to condense, and annealed the top, and r²SCAN+rVV10 then chose among several forms. F took the place of every silanol's OH, and one Si bears two. For this record DFT relaxed all but the 34 held atoms of the slab's 97 (Si₂₉H₇O₅₄F₇), in a periodic cell of 12.05 by 12.04 Å at 91° (1.45 nm²) that is 25 Å high. The cell's sides and the held atoms' places were set beforehand, with our DFT code, another plane-wave PAW code.", "dft": "Plane-wave PAW DFT in VASP 6.6.1, with a cutoff of 500 eV, the Γ point alone, Gaussian smearing of 0.01 eV and a dipole correction. Each gas is one molecule in a box, at the same cutoff. The PAW datasets are VASP's C_GW_new, F_GW_new, H_GW, O_GW_new and Si, whose projectors are applied in real space on slabs. Structures were converged on r²SCAN+rVV10's own forces, to 0.03 eV/Å unless a doubt says otherwise, by our optimiser, in which a learned potential only chooses the next point. Each energy is then a single point from a fresh start, with its total moment held at a whole number. Where a closed shell on a slab had orbitals that polarise easily, or a narrow gap, a start with opposed moments was tried too, and a triplet if that won, if the gap was narrow or, in r²SCAN+rVV10, if one atom had filled and empty levels close together. A molecule with a small gap was tried at other total moments. Other methods began from r²SCAN+rVV10's moments, and on a slab kept an open shell's total. The lowest state is given, and that search can miss a lower one. The values in HSE06-D3(BJ), rev-vdW-DF2 and RPBE are such single points on r²SCAN+rVV10's structures, and not those methods' own minima or saddles. RPBE has no dispersion term, so can put a state that dispersion binds, as it does a large adsorbed molecule, far too high. Short launches in RPBE start each run, seed its spins, and print the charges of r²SCAN+rVV10's orbitals, which they then hold still. Their energies and forces, of which VASP can warn, aren't used. HSE06's exact exchange is on VASP's coarser grid (PRECFOCK = Fast), which by an estimate puts about 1% of such cases off by 0.02 to 0.05 eV, or over 10% of a small value.", "search": "Paths were searched with the potential PET-MAD (PET-MAD-S 1.6, learned from r²SCAN without spin), with D3(BJ) added. From 2 choices of reacting atoms it relaxed 142 poses with the bonds half made, tried to climb from 17 of them to saddles, and drove the bonds from 10 other starts, and found 11 paths, repeats included. 3 of the lowest paths were then tried in DFT. The record gives one that runs downhill from the gas if there is one, and otherwise the lowest, preferring those without side reactions. Each saddle has a negative curvature in DFT, and was followed down on both sides. A lower path, or another reaction altogether, may exist. Any barrier between the gas and the path's start wasn't searched for in DFT. Beside those counts, a second search from 40 new starts, with another learned potential, offered DFT no further path. The lowest product was also sought by a second search, from new starts.", "clusters": "A value “on a cluster” is the slab's in HSE06-D3(BJ), plus the named method's less HSE06-D3(BJ)'s on CH4F4O3Si2, which is cut from each structure around the reacting atoms, with H on its 4 cut bonds. A gas is its own cluster. Those runs are PySCF's, all-electron and scalar-relativistic (X2C), with density fitting and no counterpoise correction. The functionals are in x2c-TZVPPall with added diffuse functions, and the VV10 and rVV10 terms are evaluated on densities that were converged without them. CCSD(T) is on restricted Hartree–Fock orbitals in x2c-TZVPPall, with a frozen core, and without the empty natural orbitals that MP2 and HSE06 hardly fill. MP2 adds those orbitals and the step to x2c-QZVPPall with diffuse functions, without extrapolating. Whatever the cluster leaves out, such as most of a molecule's binding by dispersion, stays the hybrid's. As a test of the cut, the change from r²SCAN+rVV10 to HSE06-D3(BJ) in the barrier differs by 0.03 eV between cluster and slab, or 2% of that value. In six steps of deposition, ωB97M-V's values on a cluster lay a mean 0.07 eV (6%) from its values on the whole slab in our DFT code, mostly binding more, and 0.19 eV (25%) for one adsorption.", "zero_point_terms": "They are harmonic, from the vibrations of 10 atoms at and around the reacting bonds, with all the others held. DFT's are from central differences of 0.03 Å, which soften the turning of an X–H, so that a free H₂'s or HF's reads up to about 200i cm⁻¹. "}, "known_errors": ["Where 17 saddles from the same search were set against experiments, mostly for small molecules on silicon and metals, r²SCAN+rVV10's energy from the gas was off by 0.38 eV on average (70% of their mean size), and too low in 16. Against seven measured activation energies of eliminations from silanes, halodisilanes and germanes in the gas, r²SCAN+rVV10 with zero-point terms was off by 0.18 eV on average (8%), and missed our mark on the changes between like reactions (0.28 eV off, or about 100% of their mean size). On those molecules ωB97M-V (7%) and CCSD(T) (5%) met our marks. The highest step of one atom's removal didn't predict the measured activation energies of eight whole etches of Si and SiO₂, and missed our mark. Three of those, all by halogens or their atoms, had a stage for which no path to a stable product was found, and the other five were off by 0.8 eV on average (about 80%). These checks, and any counts of repeated searches, are from calculations in our DFT code, another code. The quickest 26 of 28 steps that were searched afresh in both codes had the same sort of outcome, though in one a search found only a part of the path. Their r²SCAN+rVV10 barriers and other energies differed by a mean 0.018 eV (under 2%), and by at most 0.05 eV but for two reaction energies (0.13 and 0.28 eV), whose searches probably found different products. The other 2 weren't compared.", "In a random 44 steps with a whole barrier, a harder search from another seed moved that by a mean 0.04 eV (3%), and lowered no highest saddle by over 0.05 eV, but in two it found only a barrier 0.3 or 0.5 eV (5 or 48%) higher. Of eight with a partial or stray path, it lowered one by 1.05 eV (75% of those barriers' mean). Of 11 with no barrier, it gave a saddle in one. ", "Energies are electronic ones, extrapolated to no smearing, with no zero-point, thermal or entropy terms and no spin–orbit coupling. They hold for this slab and coverage, and the slab's size wasn't varied for this case.", "A surface that earlier steps prepared may not be in its lowest form. "], "reacting_bonds": {"mechanism_searched": "The reacting Si atom gains F, and the O atom from which it parts gains COF.", "site_and_mechanism": "directly", "bonds_to_form": ["Si74–F100", "O77–C98"], "bonds_to_break": ["F100–C98", "Si74–O77"]}, "outcome": "One saddle was found on the path.", "values": [{"quantity": "barrier", "definition": "The energy of the saddle less that of the adsorbed complex. The path itself starts 0.31 eV above the latter, and no barrier between those two was calculated.", "eV": {"r²SCAN+rVV10": 1.83, "CCSD(T) on a cluster": 2.2, "HSE06-D3(BJ)": 2.12, "rev-vdW-DF2": 1.77, "RPBE": 2.14, "ωB97M-V on a cluster": 2.08}, "agreement": "The slab's 3 methods with dispersion span 0.35 eV, or 19% of r²SCAN+rVV10's value.", "zero_point_term_to_add_eV": {"r²SCAN+rVV10": -0.02}}, {"quantity": "saddle's energy from the gas", "definition": "The energy of the saddle less that of the reactants apart. It's negative where the saddle lies below the gas's level.", "eV": {"r²SCAN+rVV10": 1.36, "CCSD(T) on a cluster": 1.84, "HSE06-D3(BJ)": 1.78, "rev-vdW-DF2": 1.4, "RPBE": 2.39, "ωB97M-V on a cluster": 1.71}, "agreement": "The slab's 3 methods with dispersion agree on the sign, and span 0.42 eV, or 31% of r²SCAN+rVV10's value. RPBE, without dispersion, has the same sign as r²SCAN+rVV10.", "zero_point_term_to_add_eV": {"r²SCAN+rVV10": 0.01}}, {"quantity": "reverse barrier", "definition": "The energy of the saddle less that of the path's end.", "eV": {"r²SCAN+rVV10": 2.05, "CCSD(T) on a cluster": 2.4, "HSE06-D3(BJ)": 2.29, "rev-vdW-DF2": 1.93, "RPBE": 2.15, "ωB97M-V on a cluster": 2.25}, "agreement": "The slab's 3 methods with dispersion span 0.36 eV, or 18% of r²SCAN+rVV10's value.", "zero_point_term_to_add_eV": {"r²SCAN+rVV10": -0.03}}, {"quantity": "largest rise", "definition": "Each method's own largest rise from one state to a later one, between the reactants and the products, among the states that it calculated. In r²SCAN+rVV10 it's from the adsorbed complex to the saddle.", "eV": {"r²SCAN+rVV10": 1.83, "CCSD(T) on a cluster": 2.2, "HSE06-D3(BJ)": 2.12, "rev-vdW-DF2": 1.77, "RPBE": 2.39, "ωB97M-V on a cluster": 2.08}, "agreement": "The slab's 3 methods with dispersion span 0.35 eV, or 19% of r²SCAN+rVV10's value.", "zero_point_term_to_add_eV": {"r²SCAN+rVV10": -0.02}}, {"quantity": "adsorption energy", "definition": "The energy of the adsorbed complex less that of the reactants apart. It's negative where the gas binds, before it reacts. Only places near the reacting sites were searched.", "eV": {"r²SCAN+rVV10": -0.48, "CCSD(T) on a cluster": -0.36, "HSE06-D3(BJ)": -0.34, "rev-vdW-DF2": -0.36, "RPBE": 0.26, "ωB97M-V on a cluster": -0.36}, "agreement": "The slab's 3 methods with dispersion agree on the sign, and span 0.14 eV, or 29% of r²SCAN+rVV10's value. RPBE, without dispersion, has the opposite sign to r²SCAN+rVV10.", "zero_point_term_to_add_eV": {"r²SCAN+rVV10": 0.02}}, {"quantity": "reaction energy", "definition": "The energy of the path's end less that of the reactants apart. It's negative where the step releases energy. The product is the minimum in which this path ends, and may not be the lowest.", "eV": {"r²SCAN+rVV10": -0.69, "CCSD(T) on a cluster": -0.55, "HSE06-D3(BJ)": -0.5, "rev-vdW-DF2": -0.53, "RPBE": 0.25, "ωB97M-V on a cluster": -0.54}, "agreement": "The slab's 3 methods with dispersion agree on the sign, and span 0.19 eV, or 28% of r²SCAN+rVV10's value. RPBE, without dispersion, has the opposite sign to r²SCAN+rVV10.", "zero_point_term_to_add_eV": {"r²SCAN+rVV10": 0.03}}, {"quantity": "reaction energy to the lowest product found", "definition": "The same equation's energy, to the lowest product of a separate search over sites and conformers, which a learned potential proposed and DFT relaxed. No path to that product was calculated. This case's series take this value. Its route or site: directly. In it O63 is bonded to C98 and Si48; Si74 is bonded to F100, F94, F96 and O77; C98 is bonded to O99, O63 and F101; F100 is bonded to Si74.", "eV": {"r²SCAN+rVV10": -0.79, "HSE06-D3(BJ)": -0.58, "rev-vdW-DF2": -0.65, "RPBE": -0.04}, "agreement": "The slab's 3 methods with dispersion agree on the sign, and span 0.21 eV, or 27% of r²SCAN+rVV10's value. RPBE, without dispersion, has the same sign as r²SCAN+rVV10."}], "rate_constants": {"about": "log₁₀ of rates in s⁻¹ over one saddle at one site, by harmonic transition-state theory. Each takes its method's energies, and r²SCAN+rVV10's quantum vibrations of the atoms that the zero-point terms cover, with those under 50 cm⁻¹ raised to that. The spread is that of the methods with dispersion. It isn't the whole error, since tunnelling, other paths, anharmonic motion and the other atoms' entropy are left out. None is given where a barrier is too low for the theory, or from a molecule that the method binds by under 3kT. They haven't been checked against measurements, and aren't rates of growth or etching.", "tables": [{"of": "From the gas over the saddle. It's for a free site and an ideal gas at 1 Torr, and holds while adsorbed molecules mostly desorb again. None is given where they would mostly fill the site.", "rates": [{"celsius": 25, "log10_per_second": {"r²SCAN+rVV10": -23.2, "CCSD(T) on a cluster": -31.4, "HSE06-D3(BJ)": -30.4, "rev-vdW-DF2": -23.9, "RPBE": -40.7, "ωB97M-V on a cluster": -29.2}, "spread_in_decades": 8.2}, {"celsius": 250, "log10_per_second": {"r²SCAN+rVV10": -13.1, "CCSD(T) on a cluster": -17.8, "HSE06-D3(BJ)": -17.2, "rev-vdW-DF2": -13.5, "RPBE": -23.1, "ωB97M-V on a cluster": -16.5}, "spread_in_decades": 4.7}, {"celsius": 600, "log10_per_second": {"r²SCAN+rVV10": -7.5, "CCSD(T) on a cluster": -10.3, "HSE06-D3(BJ)": -10.0, "rev-vdW-DF2": -7.8, "RPBE": -13.5, "ωB97M-V on a cluster": -9.5}, "spread_in_decades": 2.8}]}, {"of": "From the adsorbed complex over the saddle. The molecule can desorb instead, so this doesn't rank gases by how readily they react.", "rates": [{"celsius": 25, "log10_per_second": {"r²SCAN+rVV10": -19.4, "CCSD(T) on a cluster": -25.6, "HSE06-D3(BJ)": -24.3, "rev-vdW-DF2": -18.3, "RPBE": null, "ωB97M-V on a cluster": -23.5}, "spread_in_decades": 7.3}, {"celsius": 250, "log10_per_second": {"r²SCAN+rVV10": -6.3, "CCSD(T) on a cluster": -9.9, "HSE06-D3(BJ)": -9.1, "rev-vdW-DF2": -5.7, "RPBE": null, "ωB97M-V on a cluster": -8.7}, "spread_in_decades": 4.2}, {"celsius": 600, "log10_per_second": {"r²SCAN+rVV10": 0.6, "CCSD(T) on a cluster": -1.5, "HSE06-D3(BJ)": -1.0, "rev-vdW-DF2": 1.0, "RPBE": null, "ωB97M-V on a cluster": -0.8}, "spread_in_decades": 2.5}]}, {"of": "Backwards from the path's end over the saddle.", "rates": [{"celsius": 25, "log10_per_second": {"r²SCAN+rVV10": -22.7, "CCSD(T) on a cluster": -28.6, "HSE06-D3(BJ)": -26.7, "rev-vdW-DF2": -20.8, "RPBE": -24.4, "ωB97M-V on a cluster": -26.1}, "spread_in_decades": 7.8}, {"celsius": 250, "log10_per_second": {"r²SCAN+rVV10": -8.1, "CCSD(T) on a cluster": -11.4, "HSE06-D3(BJ)": -10.4, "rev-vdW-DF2": -7.0, "RPBE": -9.0, "ωB97M-V on a cluster": -10.0}, "spread_in_decades": 4.4}, {"celsius": 600, "log10_per_second": {"r²SCAN+rVV10": -0.2, "CCSD(T) on a cluster": -2.3, "HSE06-D3(BJ)": -1.6, "rev-vdW-DF2": 0.4, "RPBE": -0.8, "ωB97M-V on a cluster": -1.4}, "spread_in_decades": 2.7}]}]}, "states": {"about": "All of these are r²SCAN+rVV10's, unless a key names another method. An atom's number is its place in the cell, and a bonded neighbour is any atom within about 1.3 times the sum of the covalent radii, which at a saddle can be a mere contact. Energies count from the surface before the step, with any arriving gas far away. An imaginary wavenumber is from DFT's curvature along a direction that the optimiser's model gave, so its size is roughly a lower limit. Stiff vibrations are the harmonic ones above 1300 cm⁻¹, of the atoms around the reacting bonds alone. A slab's gap and edges are those of the whole thin slab at its k-points, surface states and underside included, so they aren't the material's own. Where a molecule has no bound empty level, its LUMO is a state of its box. The dipole is the whole cell's, and is positive where its positive end is on top. Bader's charges are from VASP's smooth valence density, in basins that critic2 found, and in tests lay up to 0.23 e from those of our DFT code (about 6% of Si's, and 10% of H's). ", "in_order": [{"state": "the surface before the step", "is": "a minimum", "lengths_Å": {"Si74–O77": 1.6}, "bonded_neighbours_Å": {"Si74": "F96 1.56, F94 1.57, O77 1.60, O63 1.60", "O77": "Si69 1.60, Si74 1.60"}, "bader_charges_e": {"Si74": 3.28, "O77": -1.62}, "gap_eV": {"r²SCAN+rVV10": 6.51, "HSE06-D3(BJ)": 7.67}, "band_edges_from_the_vacuum_eV": {"r²SCAN+rVV10": {"highest_filled": -8.84, "lowest_empty": -2.33}, "HSE06-D3(BJ)": {"highest_filled": -9.83, "lowest_empty": -2.16}}, "dipole_e_Å": -0.88, "angles_deg": {"Si74–O77–Si69": 157}}, {"state": "the arriving gas", "is": "a molecule of COF₂", "lengths_Å": {"F100–C98": 1.32}, "stiff_vibrations_per_cm": [1967], "bonded_neighbours_Å": {"C98": "O99 1.17, F100 1.32, F101 1.32", "F100": "C98 1.32"}, "bader_charges_e": {"C98": 2.46, "F100": -0.65}, "homo_lumo_gap_eV": {"r²SCAN+rVV10": 7.49, "HSE06-D3(BJ)": 9.05}}, {"state": "the adsorbed complex", "is": "a minimum off the path, the lowest that was found with the gas whole, which may lie at another site", "energy_eV": -0.48, "lengths_Å": {"F100–C98": 1.31, "O99–Si74": 3.12, "C98–O89": 2.84}, "stiff_vibrations_per_cm": [1944], "bonded_neighbours_Å": {"Si74": "F96 1.57, F94 1.57, O63 1.60, O77 1.61", "O89": "Si62 1.64, Si75 1.65", "C98": "O99 1.18, F100 1.31, F101 1.32", "O99": "C98 1.18", "F100": "C98 1.31"}, "bader_charges_e": {"Si74": 3.28, "O89": -1.62, "C98": 2.47, "O99": -1.18, "F100": -0.65, "sum over the atoms from the gas": -0.01}, "gap_eV": {"r²SCAN+rVV10": 6.53, "HSE06-D3(BJ)": 7.68}, "dipole_e_Å": -0.8}, {"state": "the path's start", "is": "a minimum", "energy_eV": -0.17, "lengths_Å": {"Si74–F100": 4.06, "O77–C98": 3.11, "F100–C98": 1.31, "Si74–O77": 1.61}}, {"state": "the saddle", "is": "a saddle", "energy_eV": 1.36, "lengths_Å": {"Si74–F100": 1.81, "O77–C98": 1.75, "F100–C98": 1.71, "Si74–O77": 1.74}, "angles_deg": {"C98–F100–Si74": 100, "O77–Si74–F100": 78, "F100–C98–O77": 80, "Si74–O77–C98": 102}, "imaginary_wavenumber_per_cm": 297, "stiff_vibrations_per_cm": [2035], "bonded_neighbours_Å": {"Si74": "F96 1.58, F94 1.64, F100 1.81, O63 1.62, O77 1.74", "O77": "Si69 1.67, Si74 1.74, C98 1.75", "C98": "O99 1.16, O77 1.75, F101 1.29, F100 1.71", "F100": "C98 1.71, Si74 1.81"}, "bader_charges_e": {"Si74": 3.29, "O77": -1.43, "C98": 2.25, "F100": -0.69, "sum over the atoms from the gas": -0.22}, "gap_eV": {"r²SCAN+rVV10": 6.18, "HSE06-D3(BJ)": 7.52}, "dipole_e_Å": -0.76}, {"state": "the path's end", "is": "a minimum", "energy_eV": -0.69, "lengths_Å": {"Si74–F100": 1.56, "O77–C98": 1.34, "F100–C98": 3.11, "Si74–O77": 3.14}, "stiff_vibrations_per_cm": [1880], "bonded_neighbours_Å": {"Si74": "F100 1.56, F96 1.56, F94 1.58, O63 1.60", "O77": "C98 1.34, Si69 1.66", "C98": "O99 1.19, O77 1.34, F101 1.32", "F100": "Si74 1.56"}, "bader_charges_e": {"Si74": 3.28, "O77": -1.39, "C98": 2.4, "F100": -0.82, "sum over the atoms from the gas": -0.27}, "gap_eV": {"r²SCAN+rVV10": 6.21, "HSE06-D3(BJ)": 7.41}, "dipole_e_Å": -0.93}]}, "structures": {"about": "Positions in Å of the reacting groups and the atoms that hold them, with the vacuum along +z. The minima and saddles are r²SCAN+rVV10's. The slab is periodic in its plane, so two bonded atoms may be printed a cell apart.", "the path's start": "O63 6.71 3.14 13.20; Si69 6.09 -0.50 14.32; Si74 5.85 2.59 14.44; O77 6.18 1.05 14.73; F94 4.32 2.76 14.11; F96 6.18 3.44 15.71; C98 6.61 1.18 17.82; O99 5.47 1.43 17.85; F100 7.61 2.00 18.05; F101 7.13 -0.01 17.52", "the saddle": "O63 6.70 3.28 13.11; Si69 6.00 -0.44 14.31; Si74 5.39 2.63 13.82; O77 5.85 1.18 14.66; F94 4.83 1.71 12.58; F96 4.08 3.50 13.95; C98 6.41 1.82 16.19; O99 5.82 1.49 17.13; F100 5.85 3.26 15.44; F101 7.67 1.97 15.95", "the path's end": "O63 6.79 3.30 13.18; Si69 6.24 -0.81 14.38; Si74 5.25 3.29 13.63; O77 6.63 0.73 14.84; F94 4.59 2.00 13.01; F96 4.51 4.55 13.09; C98 7.00 1.00 16.10; O99 6.94 0.28 17.04; F100 5.06 3.25 15.18; F101 7.42 2.25 16.16"}, "notes_on_the_results": {"doubts": ["This is one patch of 1.5 nm² of one glass, whose sites differ from each other and from other patches'. It has strained small rings, and hollows about 5 Å deep. Its highest filled level lies at its back."]}, "run_times": ["search for the lowest product with the learned potential PET-MAD and D3(BJ), 2 runs (97 to 101 atoms): 467 to 535 s each on 16 vCPUs (AMD EPYC).", "relaxations with the learned potential PET-MAD and D3(BJ) (97 atoms): 380 s on 8 vCPUs (AMD EPYC).", "search for the step's paths with the learned potential PET-MAD and D3(BJ) (101 atoms): 3,104 s on 16 vCPUs (AMD EPYC).", "starts for a second search with the learned potential PET-MAD and D3(BJ) (101 atoms): 439 s on 8 vCPUs (AMD EPYC).", "searches for saddles and their ends with a learned potential, and not DFT (101 atoms): 64 s on one shared H100.", "first guesses at the step's saddles with the learned potential PET-MAD and D3(BJ) (101 atoms): 462 s on 16 vCPUs (AMD EPYC).", "relaxations with a learned potential, and not DFT (101 atoms): 66 s on one shared H100.", "checks of the proposed structures with the learned potential PET-MAD and D3(BJ) (101 atoms): 26 s on 8 vCPUs (AMD EPYC).", "single points of a molecule or a capped cluster in HSE06-D3(BJ), ωB97M-V, r²SCAN+rVV10, in a triple-zeta basis, in PySCF, 5 runs (4 to 14 atoms): 21 to 151 s each on 8 vCPUs (AMD EPYC).", "CCSD(T) of a molecule or a capped cluster in a triple-zeta basis, with MP2 in a quadruple-zeta one, in PySCF, 2 runs (4 to 10 atoms): 21 to 195 s each on 8 vCPUs (AMD EPYC).", "CCSD(T) of a molecule or a capped cluster in a triple-zeta basis, with MP2 in a quadruple-zeta one, in PySCF, 3 runs (14 atoms): 663 to 1,097 s each on 16 vCPUs (AMD EPYC, Intel Xeon)."]}